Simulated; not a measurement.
{"formula": "NpSnCl6", "space_group": "R-3", "property": "relaxed structure and formation energy", "method": {"name": "r²SCAN+U (U = 1 eV on Np)", "program": "dft", "known_error": "On 18 oxides and halides of Np and Pu in our tests, each left out of the fit of its elements' energies, it missed measured formation enthalpies by 0.04 eV per atom on average, but, partly against estimated enthalpies, it put some halides 0.05 to 0.27 too low."}, "notes": ["A learned potential took the relaxation's first steps, and DFT finished it. No distortion of lower symmetry was looked for, except any that an order of spins or orbitals brings, so the crystal may be unstable against one.", "The values with spin–orbit coupling rest on a further run, with no atom moved and the spins started along c. All the others leave it out.", "The hull is built from a list of measured and predicted phases of these elements, in the same method. Most of those were relaxed by a learned potential and then loosely by DFT, which in a few left the potential's cell as it was.", "The energies of the metals with a U, and of O₂, F₂ and Cl₂, each have a shift that is fitted to measured formation enthalpies.", "In our tests on halides, partly against estimated enthalpies, the method favoured trivalent Np too much, by up to 0.25 eV per atom, which bears on the energy above the hull.", "The formation energy is relative to Np's fitted energy, grey Sn and Cl₂'s fitted energy.", "Our list of phases has no other structure of this formula, so none was compared.", "The moments on neptunium are the spins alone, without the orbital moment, which opposes the spin and is usually as large or larger. The real moments on neptunium, and their order, may be quite different, or they may vanish.", "Neptunium has no stable isotope, so this crystal is radioactive.", "The formation energy isn't corrected for spin–orbit coupling.", "In our tests on NpO₂ and PuO₂, the gap in r²SCAN+U was 0.9 to 1.4 eV too narrow (against the measured gaps in McCleskey et al., J. Appl. Phys. 113, 013515, 2013).", "r²SCAN+U can choose the wrong magnetic order, or give one to a crystal that really has none."], "caution": "Some of these results are doubtful; see the notes after them.", "values": {"formation_energy_eV_per_atom": -1.713, "energy_above_hull_meV_per_atom": 74, "band_gap_eV": 1.51, "gap_is_direct": false, "least_direct_gap_eV": 1.7, "density_g_per_cm3": 3.9, "volume_Å3_per_atom": 30.29, "magnetic_order": "ferromagnetic", "kind_of_order_is_decided_in_this_method": false, "net_moment_μB_per_formula_unit": 3.0, "band_gap_with_spin_orbit_eV": 1.47, "dimensions_of_bonding": 3, "is_polar": false, "nearest_neighbours_Å": {"Np–Cl": 2.62, "Sn–Cl": 2.84}, "neighbours": {"Np": "6 Cl at 2.62 Å [NpCl₆ octahedron]", "Sn": "6 Cl at 2.84 Å [SnCl₆ octahedron]", "Cl": "1 Np at 2.62 Å and 1 Sn at 2.84 Å"}, "lowest_mixture_of_other_formulas": [{"formula": "NpCl3", "space_group": "P6_3/m", "share_of_atoms": 0.5, "formation_energy_eV_per_atom": -2.461, "structure_is_from": "the Materials Project"}, {"formula": "SnCl4", "space_group": "P2_1/c", "share_of_atoms": 0.312, "formation_energy_eV_per_atom": -1.105, "structure_is_from": "the Materials Project"}, {"formula": "SnCl2", "space_group": "Pnma", "share_of_atoms": 0.188, "formation_energy_eV_per_atom": -1.127, "structure_is_from": "the Materials Project"}], "energy_above_that_mixture_meV_per_atom": 74}, "structure": {"cell": {"a": 6.683, "c": 18.792}, "sites": [["Np", "3a", 0, 0, 0], ["Sn", "3b", 0, 0, 0.5], ["Cl", "18f", 0.0112, 0.3261, 0.9195]], "relaxed_in": "r²SCAN+U (U = 1 eV on Np)", "before_relaxation": {"source": "a calculated one from the Open Quantum Materials Database", "space_group": "R-3", "cell": {"a": 6.732, "c": 18.671}, "sites": [["Np", "3a", 0, 0, 0], ["Sn", "3b", 0, 0, 0.5], ["Cl", "18f", 0.0079, 0.3227, 0.9195]]}}, "notes_on_the_results": {"notes": ["The lowest orders that were compared lie within 1 meV per magnetic atom of each other, so in this method the crystal would order only below about 10 K, if at all, unless other pairs of spins couple more strongly.", "Through its 6 Cl, Np shares corners with 6 Sn. Through its 6 Cl, Sn shares corners with 6 Np.", "The magnetic order is undecided, since the lowest states are too close to rank with confidence.", "The gap depends on the order: in r²SCAN+U and on the same k-points, another state, with opposed spins and no net moment, has a gap that is 0.08 eV wider.", "Occupations of the f shells' natural orbitals, out of 1 for each spin, with U = 1 eV on Np: Np, majority 1.00 × 3, 0.15 × 3, 0.00 and minority 0.10 × 2, 0.09, 0.03 × 3, 0.00. These 5f orbitals are found without spin–orbit coupling, which would mix them, so the real states are combinations of them.", "The electrons with a U may settle in several states, and this is the lowest that a search found in this cell.", "The band gap is indirect, from the zone-boundary point k = (0, 0, 1.5) to the zone-boundary point k = (0, 0.5, 1). Both edges of the gap belong to the majority spin. The least direct gap within one spin lies at the zone-boundary point k = (0, 0, 1.5). Here k is in the reciprocal axes of the conventional cell."]}, "run_times": {"relaxation_and_ground_state": ["The learned potential PET-OMat, first guess at the structure, which DFT may not use (8 atoms): 8 s on 4 vCPUs (Intel Xeon).", "r²SCAN+U single point, 10 runs: from 7 s (8 atoms, 25 k-points, spin-polarised, light settings) to 45 s (8 atoms, 200 k-points, spin-polarised) on 4 vCPUs (AMD EPYC), summing to 3.1 min.", "r²SCAN+U single point, 3 runs (16 atoms, spin-polarised): from 15 s (32 k-points, light settings) to 94 s (100 k-points) on 16 vCPUs, summing to 2.1 min.", "r²SCAN+U search for the lowest filling of the orbitals, 2 runs (8 atoms, 16 k-points, spin-polarised, light settings): 9 to 10 s each on 4 vCPUs (AMD EPYC).", "r²SCAN+U relaxation (8 atoms, 50 k-points, spin-polarised, 7 steps): 32 s on 16 vCPUs (AMD EPYC).", "r²SCAN+U single point with band energies, 2 runs (8 atoms, 200 k-points, spin-polarised): 10 s (bands at 41 k-points) and 10 s (bands at 10 k-points) on 16 vCPUs (AMD EPYC).", "r²SCAN+U single point with band energies (8 atoms, 3×3×3 k-mesh, bands at 14 k-points, spin-polarised): 15 s on 4 vCPUs (AMD EPYC).", "r²SCAN+U+SOC single point with band energies (8 atoms, 3×3×3 k-mesh, bands at 14 k-points): 26 s on 16 vCPUs (Intel Xeon).", "Together these used 69 vCPU-minutes."]}}